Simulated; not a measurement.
{"formula": "Rb3K2NpS6", "space_group": "C2/m", "property": "electric field gradients and quadrupole couplings", "method": {"name": "r²SCAN+rVV10", "program": "dft", "known_error": "In our tests on 74 crystals, 83 quadrupole couplings of various elements lay typically 10% from the measured ones, and within 25% four times in five, though small ones can be far off."}, "notes": ["The gradients are for atoms at rest. Vzz is the tensor's principal value of largest size. A coupling is the size of eQVzz/h, for the isotope's tabulated quadrupole moment Q (Stone, IAEA, INDC(NDS)-0833, 2021). A site's number counts its element's sites in the structure's order.", "Spin–orbit coupling is left out, which can move the gradients at and beside Np. In our tests it moved some heavy elements' by next to nothing, and Bi's in Bi₂Se₃ by over half.", "The remaining notes are on the crystal's structure and ground state.", "With spin–orbit coupling a gap in r²SCAN+rVV10 is usually too narrow, so it needn't be nearer the real one than the gap without."], "caution": "The crystal's structure or ground state is in some doubt; see the notes after the results.", "values": {"sites": {"Rb1": {"Vzz_1e21_V_per_m2": -8.29, "asymmetry": 0.54, "isotope": "87Rb", "quadrupole_coupling_size_MHz": 26.8, "highest_NQR_line_MHz": 14.0}, "Rb2": {"Vzz_1e21_V_per_m2": -4.58, "asymmetry": 0.24, "isotope": "87Rb", "quadrupole_coupling_size_MHz": 14.8, "highest_NQR_line_MHz": 7.46}, "K": {"Vzz_1e21_V_per_m2": 1.63, "asymmetry": 0.24, "Vzz_axis": "at 62° to its shortest bond (to S)", "isotope": "39K", "quadrupole_coupling_size_MHz": 2.38, "highest_NQR_line_MHz": 1.2}, "Np": {"Vzz_1e21_V_per_m2": null}, "S1": {"Vzz_1e21_V_per_m2": 3.2, "asymmetry": 0.07, "isotope": "33S", "quadrupole_coupling_size_MHz": 5.37, "highest_NQR_line_MHz": 2.69}, "S2": {"Vzz_1e21_V_per_m2": 3.23, "asymmetry": 0.06, "isotope": "33S", "quadrupole_coupling_size_MHz": 5.42, "highest_NQR_line_MHz": 2.71}}}, "structure": {"cell": {"a": 7.644, "b": 13.033, "c": 7.682, "beta": 109.12}, "sites": [["Rb", "2a", 0, 0, 0], ["Rb", "4g", 0, 0.3192, 0], ["K", "4h", 0, 0.164, 0.5], ["Np", "2d", 0, 0.5, 0.5], ["S", "4i", 0.3025, 0, 0.7039], ["S", "8j", 0.2022, 0.3632, 0.6982]], "relaxed_in": "r²SCAN+rVV10", "starting_structure": "a calculated one from the Alexandria database"}, "ground_state": {"method": "r²SCAN+rVV10", "program": "dft", "energy_above_hull_meV_per_atom": 123, "magnetic_order": "none"}, "notes_on_the_results": {"notes": ["In 10²¹ V/m², Vzz comes out as −2.72 (asymmetry 0.03) at Np. That isn't given as a value, since the f shell may be partly filled, and this calculation can't be relied on for which of its orbitals are filled.", "The remaining notes are on the crystal's structure and ground state.", "At its size, the gap in r²SCAN+rVV10 is typically 20 to 40% too narrow, by our tests, and can be under half the real one."]}, "run_times": {"this_property": ["r²SCAN+rVV10 single point with electric field gradients (12 atoms, 96 k-points): 29 s on 16 vCPUs (Intel Xeon)."]}}